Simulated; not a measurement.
{"formula": "Na5AmNbP4", "space_group": "Cc", "property": "Bader charges", "method": {"name": "r²SCAN, with Bader's analysis of the density", "program": "our DFT code", "known_error": "In our tests on over 100 crystals, our DFT code's and VASP's mean charges of an element differed by 0.01 e in the median, and by about 0.3 e at most, in perchlorates, where our DFT code's match a calculation with all the electrons."}, "notes": ["A Bader charge is not an oxidation state: in a salt it's usually smaller, and in an alloy it also counts how the atoms share the space.", "Our own script averages the atoms' charges, and gives any maximum of the density on a bond between two like atoms of a non-metal or metalloid to those atoms.", "The values leave out spin–orbit coupling.", "The remaining notes are on the crystal's structure and ground state.", "Nearly all the compounds of Am from which the hull is built are copies of like elements' compounds, so a missing competing phase is likelier than usual.", "A partly filled 5f shell has several states in r²SCAN, and a calculation can end in one that is up to 0.1 eV per atom above the lowest, with another gap and another ranking of the magnetic orders. In our tests against measurement, r²SCAN bound trivalent americium too weakly, by about 0.8 eV for each Am atom, and tetravalent by 0.4. So it can make americium divalent where it really isn't.", "The ground state's moments on americium are the spins alone, without the orbital moments that spin–orbit coupling brings. In trivalent americium, the usual kind, the orbital moment cancels the spin, so americium may really have no moment.", "With spin–orbit coupling a gap in r²SCAN is usually too narrow, so it needn't be nearer the real one than the gap without.", "r²SCAN can choose the wrong magnetic order, or give one to a crystal that really has none."], "caution": "The crystal's structure or ground state is in some doubt; see the notes after the results.", "values": {"mean_charges_e": {"Na": 0.82, "Am": 1.28, "Nb": 1.36, "P": -1.69}, "mean_basin_volumes_Å3": {"Na": 10.6, "Am": 24.6, "Nb": 15.8, "P": 43.0}}, "structure": {"cell": {"a": 9.231, "b": 16.073, "c": 7.222, "beta": 91.62}, "sites": [["Na", "4a", 0, 0.0339, 0], ["Na", "4a", 0.0106, 0.361, 0.3354], ["Na", "4a", 0.2266, 0.4307, 0.803], ["Na", "4a", 0.2893, 0.0699, 0.3503], ["Na", "4a", 0.3013, 0.2658, 0.5001], ["Am", "4a", 0.2088, 0.2359, 0.0094], ["Nb", "4a", 0.0064, 0.1651, 0.6097], ["P", "4a", 0.0013, 0.3065, 0.723], ["P", "4a", 0.0108, 0.1717, 0.2781], ["P", "4a", 0.2173, 0.0985, 0.7364], ["P", "4a", 0.287, 0.402, 0.1973]], "relaxed_in": "r²SCAN", "starting_structure": "a guess, made by putting other elements into another crystal's structure, with its cell estimated from like compounds, by learned potentials and a fit to DFT's volumes"}, "ground_state": {"method": "r²SCAN", "program": "our DFT code", "energy_above_hull_meV_per_atom": 22, "magnetic_order": "ferromagnetic", "kind_of_order_is_decided_in_this_method": false}, "notes_on_the_results": {"notes": ["The remaining notes are on the crystal's structure and ground state.", "The magnetic order is undecided, since the lowest states are too close to rank with confidence.", "The gap depends on the order: in r²SCAN and on the same k-points, another state, with opposed spins and no net moment, has a gap that is 0.07 eV wider.", "In r²SCAN, a gap as narrow as this crystal's is often half the real one, or less."]}, "run_times": {"this_property": ["Our DFT code, r²SCAN single point with Bader charges (22 atoms, 80 k-points, spin-polarised): 1.8 min on 16 vCPUs (Intel Xeon)."]}}